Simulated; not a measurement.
{"material": "ScZn on c-BN(001)", "family": "contacts to nitride semiconductors", "design": {"semiconductor": "c-BN", "face": "(001)", "contact": "ScZn"}, "name": "ScZn on c-BN(001)", "semiconductor": "c-BN", "semiconductor_face": "(001)", "contact": "ScZn", "contact_structure": "relaxed from COD 1527719", "contact_space_group": "Pm-3m", "spin": "none, so any magnetic order is left out", "terminating_element": null, "segregated_element": null, "method": "Periodic cells of alternating semiconductor and contact, each with two interfaces and its own orientation of the contact, which takes the strain. The learned potential PET-MAD chose each cell's endings and arrangement. Our DFT code then relaxed all but the semiconductor's middle in r²SCAN (PAW, 480 eV). A barrier joins r²SCAN's Fermi level to the bulk's HSE06 band edges through the electrostatic potential in that middle, with spin–orbit coupling in the valence edge. It and the interface energy are means of the cell's two interfaces. The interface energy is against the bulk semiconductor and the strained contact, whose strain energy is the learned potential's, at the chemical potentials given, which are in the middle of any range that is left free, and against the pure element for any added atoms. That with no reservoir has each cell at the potentials that favour it least, of those that the two crystals allow. A relaxation has settled once its forces are under 0.12 eV/Å and the next step promises under 0.03 eV, or once they are under 0.35 eV/Å and two steps have gained under 0.03 eV.", "check_against_measurements": {"summary": "This method failed its comparison with measurements on such contacts. Against published electron barriers of 13 contacts on GaN and AlN, it was 1.16 eV off (root mean square), though studies of n-type and p-type layers differ by more than that among themselves. Within one study, the difference between two contacts was 1.00 eV off, which is worse than the 0.42 eV of predicting none. AlGaN₂, BN, most compounds and interface energies are unchecked. That comparison came before the search was made to favour stoichiometric faces, and a rerun of most of its cases was still worse than predicting none. The calculated gaps of GaN and AlN are 3.15 and 5.61 eV, against a measured 3.43 (Liu et al., MRS Proceedings) and 6.02 (Physical Review B 82, 075208, 2010). So these values are this method's, and aren't known to be a real contact's.", "properties": {}}, "notes": ["with one cell, the barrier is that of the arrangement found, and another search could give a different one", "every interface is clean and at 0 K; the search lets the outer 3 to 4 Å of each crystal mix, which for a reactive metal can take up most or all of the contact, as that may be only 11 Å thick", "the search is short and can miss the lowest arrangement, and the barriers have no image lowering or band bending", "the k-mesh is shifted to leave out the zone's centre, so states at a band's very edge aren't sampled; a negative barrier means that the Fermi level lies in the band, and its size is rough", "VASP supplied the band edges' small steps from the k-mesh to the true extrema, and the spin–orbit shift", "in choosing the cells, any more or less N than a stoichiometric face has was priced at whichever end of the semiconductor's range of chemical potentials favours it least"], "electron_barrier_eV": 3.02, "hole_barrier_eV": 2.76, "hse06_band_gap_eV": 5.78, "interface_energy_J_per_m2": 1.89, "interface_energy_with_no_reservoir_J_per_m2": 2.42, "values_are": "means over the cells", "cells_without_a_result": 0, "barrier_standard_error_eV": 0.27, "barrier_standard_error_is": "from the 0.27 eV by which such a contact's cells usually scatter", "chemical_potentials_against_the_elements_eV": {"B": -1.32, "N": -1.32, "Sc": -0.43, "Zn": -0.43}, "cells": [{"contact_face": "(100)", "contact_strains_percent": [-3.0, -3.0], "area_angstrom2": 52.2, "formula": "B74N75Sc25Zn20", "electron_barrier_eV": 3.02, "hole_barrier_eV": 2.76, "interface_energy_J_per_m2": 1.89, "rough_electron_barriers_at_the_semiconductors_upper_and_lower_faces_from_the_field_in_its_middle_eV": [3.17, 2.88], "k_mesh": [4, 4, 1], "largest_force_eV_per_angstrom": 0.248, "relaxation_settled": true, "thickest_mixed_layer_angstrom": 0.0, "contact_atoms": 45, "contact_atoms_over_3.6_angstrom_from_the_semiconductors": 26, "structure_from_the_learned_potential": {"lattice_angstrom": [[5.11, 5.11, 0.0], [-5.11, 5.11, 0.0], [-1.289, 2.056, 33.005]], "species": ["Zn", "Zn", "Zn", "Zn", "Zn", "Sc", "Sc", "Sc", "Sc", "Sc", "N", "N", "B", "N", "N", "N", "N", "B", "B", "B", "B", "B", "B", "B", "B", "N", "N", "N", "N", "N", "N", "N", "N", "B", "B", "B", "B", "B", "B", "B", "B", "N", "N", "N", "N", "N", "N", "N", "N", "B", "B", "B", "B", "B", "B", "B", "B", "N", "N", "N", "N", "N", "N", "N", "N", "B", "B", "B", "B", "B", "B", "B", "B", "N", "N", "N", "N", "N", "N", "N", "N", "B", "B", "B", "B", "B", "B", "B", "B", "N", "N", "N", "N", "N", "N", "N", "N", "B", "B", "B", "B", "B", "B", "B", "B", "N", "N", "N", "N", "N", "N", "N", "N", "B", "B", "B", "B", "B", "B", "B", "B", "N", "N", "N", "N", "N", "N", "N", "N", "B", "B", "B", "B", "B", "B", "B", "B", "N", "N", "N", "N", "N", "N", "N", "N", "B", "B", "B", "B", "B", "B", "B", "B", "N", "N", "N", "N", "B", "N", "Sc", "Sc", "Sc", "Sc", "Sc", "Zn", "Zn", "Zn", "Zn", "Zn", "Sc", "Sc", "Sc", "Sc", "Sc", "Zn", "Zn", "Zn", "Zn", "Zn", "Sc", "Sc", "Sc", "Sc", "Sc", "Zn", "Zn", "Zn", "Zn", "Zn", "Sc", "Sc", "Sc", "Sc", "Sc"], "cartesian_positions_angstrom": [[-0.842, 2.214, -11.627], [-2.86, 6.335, -11.465], [0.048, 5.353, -11.457], [3.293, 4.225, -11.44], [1.001, 8.263, -11.254], [0.116, 0.456, -9.58], [1.121, 3.484, -9.579], [-1.958, 4.02, -9.539], [2.436, 6.309, -9.394], [-0.954, 7.07, -9.296], [-0.517, 2.523, -8.649], [2.412, 2.473, -8.495], [1.208, 8.258, -8.318], [1.284, 5.138, -8.163], [3.834, 5.062, -8.139], [-1.257, 5.23, -8.102], [-3.806, 4.733, -8.077], [0.017, 5.144, -7.317], [2.563, 5.063, -7.298], [-0.147, 2.54, -7.252], [-2.52, 5.093, -7.242], [-0.044, 10.152, -7.229], [-2.556, 7.627, -7.126], [2.249, 7.711, -7.051], [0.25, 7.716, -7.035], [0.004, 1.289, -6.382], [-0.004, 3.8, -6.381], [2.546, 6.394, -6.33], [2.555, 3.804, -6.328], [-2.568, 6.37, -6.304], [0.016, 6.398, -6.302], [-2.528, 3.843, -6.26], [-0.03, 8.962, -6.233], [1.268, 3.815, -5.424], [3.818, 6.397, -5.422], [1.264, 1.284, -5.409], [-1.271, 6.381, -5.39], [-1.266, 3.825, -5.397], [1.277, 6.371, -5.378], [3.816, 3.827, -5.37], [-3.83, 3.857, -5.351], [1.272, 5.091, -4.512], [3.824, 5.122, -4.514], [1.265, 2.552, -4.516], [-1.266, 2.55, -4.509], [-1.265, 5.105, -4.506], [-3.838, 5.128, -4.499], [1.282, 7.666, -4.5], [-1.288, 7.658, -4.496], [5.106, 5.119, -3.6], [0.0, 2.554, -3.602], [-2.551, 2.554, -3.6], [-2.552, 5.117, -3.601], [2.548, 2.553, -3.604], [2.554, 5.108, -3.606], [0.0, 5.106, -3.598], [-0.003, 7.662, -3.597], [0.0, 1.278, -2.71], [0.0, 3.832, -2.71], [-2.555, 3.832, -2.71], [-2.555, 6.387, -2.71], [2.555, 3.832, -2.71], [2.555, 6.387, -2.71], [0.0, 6.387, -2.71], [0.0, 8.942, -2.71], [-3.832, 3.832, -1.807], [1.278, 1.278, -1.807], [3.832, 6.387, -1.807], [-1.278, 3.832, -1.807], [-1.278, 6.387, -1.807], [3.832, 3.832, -1.807], [1.278, 3.832, -1.807], [1.278, 6.387, -1.807], [-3.832, 5.11, -0.903], [1.278, 2.555, -0.903], [-1.278, 2.555, -0.903], [-1.278, 5.11, -0.903], [-1.278, 7.665, -0.903], [3.832, 5.11, -0.903], [1.278, 5.11, -0.903], [1.278, 7.665, -0.903], [-2.555, 2.555, 0.0], [-2.555, 5.11, 0.0], [5.11, 5.11, 0.0], [0.0, 2.555, 0.0], [0.0, 5.11, 0.0], [0.0, 7.665, 0.0], [2.555, 2.555, 0.0], [2.555, 5.11, 0.0], [-2.555, 3.832, 0.903], [-2.555, 6.387, 0.903], [0.0, 1.278, 0.903], [0.0, 3.832, 0.903], [0.0, 6.387, 0.903], [0.0, 8.942, 0.903], [2.555, 3.832, 0.903], [2.555, 6.387, 0.903], [3.832, 6.387, 1.807], [-1.278, 3.832, 1.807], [-3.832, 3.832, 1.807], [1.278, 1.278, 1.807], [1.278, 3.832, 1.807], [1.278, 6.387, 1.807], [-1.278, 6.387, 1.807], [3.832, 3.832, 1.807], [-1.278, 2.555, 2.71], [-1.278, 5.11, 2.71], [-3.832, 5.11, 2.71], [1.278, 2.555, 2.71], [1.278, 5.11, 2.71], [1.278, 7.665, 2.71], [-1.278, 7.665, 2.71], [3.832, 5.11, 2.71], [5.118, 5.116, 3.614], [-0.004, 2.547, 3.615], [2.558, 7.661, 3.609], [-2.552, 5.112, 3.614], [2.56, 2.55, 3.605], [2.56, 5.106, 3.604], [-0.013, 5.107, 3.612], [0.0, 7.67, 3.616], [2.551, 6.385, 4.503], [2.558, 3.82, 4.5], [-0.021, 3.818, 4.509], [-0.015, 6.388, 4.519], [0.009, 8.955, 4.514], [-2.552, 3.838, 4.515], [-2.556, 6.386, 4.523], [0.014, 1.279, 4.538], [1.262, 3.812, 5.362], [1.269, 6.376, 5.373], [-3.818, 3.846, 5.401], [3.828, 6.371, 5.404], [-1.261, 8.953, 5.4], [-1.29, 3.818, 5.42], [-1.296, 6.396, 5.435], [-3.805, 6.388, 5.45], [1.254, 5.07, 6.22], [1.293, 7.695, 6.283], [3.839, 5.123, 6.289], [1.302, 2.572, 6.325], [-1.281, 7.665, 6.335], [-1.3, 2.552, 6.359], [-3.794, 5.1, 6.382], [-1.278, 5.113, 6.375], [2.51, 4.904, 7.104], [2.511, 7.423, 7.109], [2.563, 2.925, 7.162], [0.072, 5.071, 7.23], [-2.526, 5.014, 7.234], [0.006, 7.694, 7.244], [0.066, 2.563, 7.288], [5.077, 5.121, 7.311], [0.354, 6.403, 8.07], [-0.14, 8.95, 8.106], [0.076, 3.822, 8.147], [0.03, 1.29, 8.151], [1.969, 6.28, 8.309], [-2.503, 4.689, 8.64], [3.067, 4.142, 9.258], [-1.19, 2.411, 9.37], [-3.346, 6.382, 9.434], [1.092, 8.318, 9.535], [-0.288, 5.202, 9.634], [2.05, 6.148, 11.166], [-1.224, 7.373, 11.313], [-0.148, 0.152, 11.366], [0.973, 3.264, 11.397], [-2.169, 4.303, 11.567], [-1.144, 2.214, 12.957], [2.959, 4.277, 13.054], [-3.195, 6.319, 13.041], [0.886, 8.3, 12.977], [-0.065, 5.335, 13.024], [0.881, 3.248, 14.738], [-0.108, 0.181, 14.74], [-1.138, 7.337, 14.764], [-2.153, 4.256, 14.704], [1.944, 6.335, 14.782], [-1.127, 2.225, 16.472], [2.934, 4.276, 16.474], [-3.168, 6.312, 16.483], [0.905, 8.367, 16.47], [-0.124, 5.287, 16.483], [0.899, 3.25, 18.202], [-0.098, 0.16, 18.171], [-1.137, 7.341, 18.212], [-2.175, 4.25, 18.253], [1.924, 6.366, 18.204], [-1.093, 2.185, 19.936], [2.947, 4.291, 19.872], [-3.233, 6.305, 19.95], [0.876, 8.352, 20.015], [-0.098, 5.323, 19.926]]}, "structure_relaxed_in_r2scan": {"lattice_angstrom": [[5.11, 5.11, 0.0], [-5.11, 5.11, 0.0], [-1.354, 2.053, 33.001]], "species": ["Zn", "Zn", "Zn", "Zn", "Zn", "Sc", "Sc", "Sc", "Sc", "Sc", "N", "N", "B", "N", "N", "N", "N", "B", "B", "B", "B", "B", "B", "B", "B", "N", "N", "N", "N", "N", "N", "N", "N", "B", "B", "B", "B", "B", "B", "B", "B", "N", "N", "N", "N", "N", "N", "N", "N", "B", "B", "B", "B", "B", "B", "B", "B", "N", "N", "N", "N", "N", "N", "N", "N", "B", "B", "B", "B", "B", "B", "B", "B", "N", "N", "N", "N", "N", "N", "N", "N", "B", "B", "B", "B", "B", "B", "B", "B", "N", "N", "N", "N", "N", "N", "N", "N", "B", "B", "B", "B", "B", "B", "B", "B", "N", "N", "N", "N", "N", "N", "N", "N", "B", "B", "B", "B", "B", "B", "B", "B", "N", "N", "N", "N", "N", "N", "N", "N", "B", "B", "B", "B", "B", "B", "B", "B", "N", "N", "N", "N", "N", "N", "N", "N", "B", "B", "B", "B", "B", "B", "B", "B", "N", "N", "N", "N", "B", "N", "Sc", "Sc", "Sc", "Sc", "Sc", "Zn", "Zn", "Zn", "Zn", "Zn", "Sc", "Sc", "Sc", "Sc", "Sc", "Zn", "Zn", "Zn", "Zn", "Zn", "Sc", "Sc", "Sc", "Sc", "Sc", "Zn", "Zn", "Zn", "Zn", "Zn", "Sc", "Sc", "Sc", "Sc", "Sc"], "cartesian_positions_angstrom": [[-0.791, 2.25, -11.646], [-2.815, 6.386, -11.515], [0.074, 5.38, -11.508], [3.351, 4.22, -11.479], [0.979, 8.261, -11.227], [0.174, 0.503, -9.573], [1.154, 3.505, -9.604], [-1.945, 4.002, -9.529], [2.465, 6.307, -9.385], [-0.93, 7.078, -9.291], [-0.473, 2.552, -8.653], [2.427, 2.47, -8.524], [1.232, 8.248, -8.332], [1.295, 5.133, -8.173], [3.85, 5.084, -8.163], [-1.254, 5.231, -8.11], [-3.785, 4.74, -8.11], [0.021, 5.135, -7.326], [2.568, 5.063, -7.306], [-0.138, 2.543, -7.256], [-2.513, 5.102, -7.252], [-0.033, 10.143, -7.242], [-2.535, 7.638, -7.15], [2.244, 7.711, -7.079], [0.234, 7.7, -7.097], [0.017, 1.276, -6.389], [-0.0, 3.804, -6.382], [2.548, 6.395, -6.339], [2.564, 3.811, -6.332], [-2.557, 6.381, -6.316], [0.031, 6.392, -6.313], [-2.532, 3.846, -6.271], [-0.021, 8.95, -6.254], [1.272, 3.817, -5.441], [3.824, 6.394, -5.441], [1.28, 1.287, -5.423], [-1.254, 6.384, -5.419], [-1.267, 3.822, -5.418], [1.278, 6.37, -5.402], [3.827, 3.827, -5.397], [-3.835, 3.862, -5.373], [1.28, 5.096, -4.52], [3.822, 5.118, -4.521], [1.274, 2.556, -4.524], [-1.266, 2.548, -4.522], [-1.261, 5.106, -4.518], [-3.833, 5.127, -4.501], [1.279, 7.668, -4.499], [-1.278, 7.66, -4.506], [5.105, 5.118, -3.609], [0.002, 2.553, -3.614], [-2.551, 2.553, -3.61], [-2.546, 5.116, -3.609], [2.556, 2.552, -3.612], [2.554, 5.109, -3.611], [0.006, 5.106, -3.611], [0.001, 7.662, -3.602], [0.0, 1.278, -2.71], [0.0, 3.832, -2.71], [-2.555, 3.832, -2.71], [-2.555, 6.387, -2.71], [2.555, 3.832, -2.71], [2.555, 6.387, -2.71], [0.0, 6.387, -2.71], [0.0, 8.942, -2.71], [-3.832, 3.832, -1.807], [1.278, 1.278, -1.807], [3.832, 6.387, -1.807], [-1.278, 3.832, -1.807], [-1.278, 6.387, -1.807], [3.832, 3.832, -1.807], [1.278, 3.832, -1.807], [1.278, 6.387, -1.807], [-3.832, 5.11, -0.903], [1.278, 2.555, -0.903], [-1.278, 2.555, -0.903], [-1.278, 5.11, -0.903], [-1.278, 7.665, -0.903], [3.832, 5.11, -0.903], [1.278, 5.11, -0.903], [1.278, 7.665, -0.903], [-2.555, 2.555, 0.0], [-2.555, 5.11, 0.0], [5.11, 5.11, 0.0], [0.0, 2.555, 0.0], [0.0, 5.11, 0.0], [0.0, 7.665, 0.0], [2.555, 2.555, 0.0], [2.555, 5.11, 0.0], [-2.555, 3.832, 0.903], [-2.555, 6.387, 0.903], [0.0, 1.278, 0.903], [0.0, 3.832, 0.903], [0.0, 6.387, 0.903], [0.0, 8.942, 0.903], [2.555, 3.832, 0.903], [2.555, 6.387, 0.903], [3.832, 6.387, 1.807], [-1.278, 3.832, 1.807], [-3.832, 3.832, 1.807], [1.278, 1.278, 1.807], [1.278, 3.832, 1.807], [1.278, 6.387, 1.807], [-1.278, 6.387, 1.807], [3.832, 3.832, 1.807], [-1.278, 2.555, 2.71], [-1.278, 5.11, 2.71], [-3.832, 5.11, 2.71], [1.278, 2.555, 2.71], [1.278, 5.11, 2.71], [1.278, 7.665, 2.71], [-1.278, 7.665, 2.71], [3.832, 5.11, 2.71], [5.114, 5.114, 3.616], [-0.003, 2.542, 3.612], [2.557, 7.665, 3.609], [-2.552, 5.108, 3.615], [2.558, 2.552, 3.617], [2.558, 5.108, 3.606], [-0.011, 5.101, 3.612], [-0.002, 7.668, 3.612], [2.55, 6.39, 4.504], [2.562, 3.828, 4.503], [-0.015, 3.813, 4.51], [-0.018, 6.386, 4.51], [0.014, 8.95, 4.514], [-2.545, 3.838, 4.519], [-2.552, 6.378, 4.526], [0.011, 1.278, 4.534], [1.268, 3.811, 5.382], [1.255, 6.368, 5.377], [-3.814, 3.838, 5.412], [3.836, 6.373, 5.408], [-1.258, 8.953, 5.417], [-1.285, 3.82, 5.434], [-1.294, 6.399, 5.446], [-3.808, 6.392, 5.454], [1.265, 5.073, 6.237], [1.281, 7.682, 6.286], [3.83, 5.13, 6.297], [1.294, 2.573, 6.328], [-1.281, 7.668, 6.338], [-1.296, 2.548, 6.362], [-3.799, 5.102, 6.371], [-1.268, 5.113, 6.378], [2.518, 5.026, 7.118], [2.508, 7.386, 7.097], [2.559, 2.837, 7.234], [0.079, 5.073, 7.234], [-2.529, 5.017, 7.232], [-0.003, 7.695, 7.248], [0.061, 2.563, 7.286], [5.088, 5.114, 7.304], [0.358, 6.416, 8.09], [-0.122, 8.952, 8.111], [0.048, 3.826, 8.173], [0.018, 1.284, 8.151], [1.966, 6.32, 8.338], [-2.525, 4.72, 8.636], [3.108, 4.125, 9.221], [-1.173, 2.409, 9.38], [-3.375, 6.414, 9.414], [1.102, 8.341, 9.545], [-0.367, 5.25, 9.608], [2.063, 6.098, 11.125], [-1.277, 7.386, 11.354], [-0.183, 0.171, 11.404], [0.983, 3.319, 11.422], [-2.213, 4.359, 11.568], [-1.179, 2.244, 12.921], [2.937, 4.311, 13.126], [-3.229, 6.352, 13.076], [0.86, 8.304, 12.973], [-0.078, 5.363, 13.028], [0.83, 3.257, 14.733], [-0.125, 0.218, 14.736], [-1.15, 7.355, 14.778], [-2.18, 4.262, 14.661], [1.92, 6.381, 14.767], [-1.156, 2.243, 16.46], [2.894, 4.296, 16.452], [-3.179, 6.334, 16.463], [0.876, 8.406, 16.446], [-0.152, 5.304, 16.466], [0.864, 3.249, 18.16], [-0.107, 0.18, 18.12], [-1.148, 7.364, 18.164], [-2.213, 4.259, 18.25], [1.884, 6.426, 18.176], [-1.111, 2.195, 19.893], [2.921, 4.325, 19.756], [-3.273, 6.329, 19.901], [0.848, 8.382, 19.998], [-0.117, 5.338, 19.842]]}}], "notes_on_the_results": {"notes": ["the search could add or remove atoms at the chemical potentials given, as if from a reservoir, and the interface energy includes what that gained; had the two crystals been their only source, with pure elements left over, the same cells would give 2.42 J/m², or less if those elements reacted in turn"]}, "run_times": ["structure search with the learned potential PET-MAD (194 atoms): 1,131 s on 16 vCPUs (AMD EPYC).", "r²SCAN relaxation in our DFT code (194 atoms): 385 s on 16 vCPUs (Intel Xeon).", "r²SCAN single point in our DFT code (194 atoms): 979 s on 16 vCPUs (Intel Xeon)."]}